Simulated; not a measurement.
{"formula": "Mg6Au5Zn", "space_group": "Immm", "property": "Mössbauer parameters", "of": {"nucleus": "197Au"}, "method": {"name": "r²SCAN", "program": "dft", "known_error": "Those of linear gold(I) were 11 to 38% too small, and those of square-planar gold(III) up to 1.9 mm/s off, most of all where the measured one is near zero."}, "notes": ["Spin–orbit coupling is left out, which can move the gradients at and beside Au. In our tests it moved some heavy elements' by next to nothing, and Bi's in Bi₂Se₃ by over half.", "The line was fitted to shifts from −1.47 to +2.45 mm/s, so one outside that range may be further off."], "caution": "Some of these results are doubtful; see the notes after them.", "values": {"sites": {"Au1": {"isomer_shift_mm_per_s": null, "quadrupole_splitting_mm_per_s": 0.16}, "Au2": {"isomer_shift_mm_per_s": null, "quadrupole_splitting_mm_per_s": null}, "Au3": {"isomer_shift_mm_per_s": null, "quadrupole_splitting_mm_per_s": null}}}, "structure": {"cell": {"a": 4.606, "b": 6.566, "c": 13.862}, "sites": [["Mg", "4g", 0, 0.2427, 0], ["Mg", "8l", 0, 0.2533, 0.3312], ["Au", "2b", 0, 0.5, 0.5], ["Au", "4i", 0, 0, 0.1685], ["Au", "4j", 0.5, 0, 0.3415], ["Zn", "2c", 0.5, 0.5, 0]], "relaxed_in": "r²SCAN", "starting_structure": "a calculated one from the Alexandria database"}, "ground_state": {"method": "r²SCAN", "program": "dft", "energy_above_hull_meV_per_atom": 11, "magnetic_order": "none"}, "notes_on_the_results": {"notes": ["The parameters are for atoms at rest. Velocities are for the γ ray of 77.3 keV. The splitting has the sign of eQVzz, for the ground level's tabulated quadrupole moment Q of +547 mb (Stone, IAEA, INDC(NDS)-0833, 2021). A site's number counts its element's sites in the structure's order.", "At Au1 the isomer shift comes out as +4.60 mm/s.", "At Au1, a coarser mesh of k-points changes the quadrupole splitting by 0.08 mm/s.", "So its gradient, in 10²¹ V/m², isn't given as a value: Vzz = +1.39 at 36° to its shortest bond (to Mg) and η = 0.61.", "At Au2 the isomer shift comes out as +4.43 mm/s.", "At Au2 the calculation gives a quadrupole splitting of +0.05 mm/s, from Vzz = +0.46 at 73° to its shortest bond (to Mg) and η = 0.41 (a coarser mesh of k-points changes it by 0.10 mm/s), with Vzz in 10²¹ V/m². The mesh changes the quadrupole splitting by more than its size, so it isn't given as a value.", "At Au3 the isomer shift comes out as +4.51 mm/s.", "At Au3 the calculation gives a quadrupole splitting of +0.05 mm/s, from Vzz = +0.45 at 42° to its shortest bond (to Mg) and η = 0.71 (a coarser mesh of k-points changes it by 0.09 mm/s), with Vzz in 10²¹ V/m². The mesh changes the quadrupole splitting by more than its size, so it isn't given as a value.", "By Löwdin's projections in the DFT code, Au1's d orbitals hold 9.83 electrons, and dxy + dx²−y² − (dxz + dyz)/2 − dz² is 0.00, with z along the axis of Vzz; Au2's d orbitals hold 9.84 electrons, and dxy + dx²−y² − (dxz + dyz)/2 − dz² is 0.00, with z along the axis of Vzz; Au3's d orbitals hold 9.83 electrons, and dxy + dx²−y² − (dxz + dyz)/2 − dz² is 0.00, with z along the axis of Vzz. These counts move charge from anions to cations, so they compare only between sites with like neighbours, and to about 0.03 electron. A positive imbalance makes Vzz more positive, but uneven p orbitals, which aren't counted, often outweigh it.", "The isomer shift is against a source in Pt, from the density at the nucleus by a straight line that is fitted to the measured shifts of 12 sites. It misses those by nearly a fifth of their range, so the shift isn't given as a value.", "The remaining notes are on the crystal's structure and ground state.", "The crystal's relaxation began in space group C2/m with 12 atoms in the primitive cell, and ended within 0.03 Å of the higher symmetry of space group Immm."]}, "run_times": {"this_property": ["r²SCAN single point with electric field gradients (12 atoms, 960 k-points): 94 s on 16 vCPUs (Intel Xeon).", "r²SCAN single point with electric field gradients on a coarser k-mesh as a check (12 atoms, 432 k-points): 87 s on 4 vCPUs (Intel Xeon).", "r²SCAN single point (12 atoms, 480 k-points): 19 s on 16 vCPUs (AMD EPYC).", "Together these used 36 vCPU-minutes."]}}